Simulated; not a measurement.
{"formula": "ThZrGe2O8", "space_group": "I-4m2", "property": "refractive index and optical absorption", "method": {"name": "r²SCAN by independent particles, moved to HSE06's gap, without excitons, local fields, phonons or spin–orbit coupling", "program": "dft", "known_error": "In our tests on 54 crystals with direct gaps over 1.2 eV, it missed the refractive index measured below the gap by 3% on average, while Abbe numbers were about a quarter too high, and absorption near the edge was often only half the measured."}, "notes": ["The remaining notes are on the crystal's structure and ground state.", "The gap in r²SCAN is typically 20 to 30% too narrow, by our tests.", "With spin–orbit coupling a gap in r²SCAN is usually too narrow, so it needn't be nearer the real one than the gap without."], "caution": "Some of these results are doubtful; see the notes after them.", "structure": {"cell": {"a": 7.009, "c": 6.386}, "sites": [["Th", "2a", 0, 0, 0], ["Zr", "2c", 0, 0.5, 0.25], ["Ge", "2b", 0, 0, 0.5], ["Ge", "2d", 0, 0.5, 0.75], ["O", "8i", 0.1937, 0, 0.6759], ["O", "8i", 0.3246, 0, 0.0561]], "relaxed_in": "r²SCAN", "starting_structure": "a calculated one from the Alexandria database"}, "values": {"refractive_index_at_long_wavelengths": 1.91, "electronic_permittivity": 3.65, "refractive_index_at_589_nm": 1.94, "refractive_index_at_589_nm_by_polarisation": {"across c": 1.91, "along c": 1.99}, "birefringence_at_long_wavelengths": 0.074, "birefringence_at_589_nm": 0.076, "abbe_number": 46, "onset_of_direct_absorption_at_1_per_μm_eV": 6.05, "onset_above_band_gap_eV": 0.42, "onset_of_direct_absorption_at_10_per_μm_eV": 6.6, "direct_absorption_at_589_nm_per_μm": 0, "efficiency_of_an_ideal_solar_cell_0.5_μm_thick_by_direct_absorption_percent": 0.0}, "ground_state": {"method": "r²SCAN", "program": "dft", "energy_above_hull_meV_per_atom": 58, "magnetic_order": "none"}, "notes_on_the_results": {"notes": ["Every transition is moved up by 1.14 eV, which makes the least direct gap 5.82 eV, as in HSE06. The band gap in HSE06 is 5.63 eV, and without phonons nothing is absorbed between the two.", "The transition across r²SCAN's least direct gap, at Γ, is weak: its Kane energy 2|p|²/m is 0.86 eV, as a mean over polarisations (1.3 across c and 0.00 along c). That is summed over the 2 transitions within about 0.03 eV of the lowest. The first transition at that point whose mean Kane energy is 1 eV or more lies 0.28 eV higher.", "Some polarisation reaches 1 per μm at 6.01 eV, and at 6.10 eV all of them do, a spread of 0.09 eV. By axis, it is first reached at 6.01 eV across c and 6.10 eV along c.", "Up to 13 eV, the mean ε₂, smoothed by 0.1 eV, has peaks of 5.3 at 9.3 eV and 4.0 at 10.9 eV.", "Spin–orbit coupling, which is left out, narrows the least direct gap by 0.25 eV, and may move the onsets by as much.", "The onsets share the error of HSE06's gap. In our tests on crystals other than halides to which it gave 4 to 6 eV, HSE06 missed 14 measured band gaps by 0.4 eV on average, nearly always too narrow, and 28 edges of absorption by as much, either way."]}, "run_times": {"this_property": ["HSE06 single point with band energies (12 atoms, 32 k-points, bands at 2 k-points): 28 s on 16 vCPUs (Intel Xeon).", "r²SCAN single point with independent-particle optics (12 atoms, 5×5×5 k-mesh, 102 bands, k·p interpolation between the k-points): 39 s on 4 vCPUs (AMD EPYC).", "r²SCAN single point with independent-particle optics (12 atoms, 5×5×5 k-mesh, 1 k-point for the optics, 40 empty bands): 11 s on 4 vCPUs (AMD EPYC).", "Together these used 11 vCPU-minutes."]}}